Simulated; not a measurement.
{"formula": "Ba2PdGa3Sn4", "space_group": "P-4m2", "property": "orbital make-up of the electronic states", "method": {"name": "r²SCAN, with Löwdin's projections of the states", "program": "our DFT code", "known_error": "In our tests on 61 crystals, our DFT code and VASP agreed within 0.05 eV on a centre and 1 point on a share nine times in ten, but another choice of orbitals often changes a share by 10 to 60% of itself, and typically moves a centre by 0.1 eV, or by 0.3 for an early metal's d and 0.7 for a metal's p."}, "notes": ["Our DFT code projects the states on free atoms' orbitals, made orthogonal by Löwdin's method, and our own script averages over energy, so counts and shares are approximate.", "A shell's centre is the mean energy of the middle 80% of its filled states, over all its element's atoms, and its marks are the means around their 10% and 90% points. Its count includes its share of the bonds, so a formally empty shell has one too.", "Energies are from the Fermi level, and states are counted down to −12 eV, or −17 for Ba 5p, Ga 4s, Ga 4p, Sn 5s and Sn 5p. A shell may have gaps between its marks, so its centre is a mean and needn't be a level. Weight in a distant band can pull a mark far out, and the centre too.", "Densities of states are of both spins, and are converged to about 5%, except beside narrow peaks and in dips. Those at the Fermi level are averaged over about 0.1 eV, so beside a steep edge they take in its tail.", "The rest of the states lies in shells that aren't named, such as most elements' outer s, or in no orbital, as between the atoms. Most metals' empty p shells aren't projected on, so their neighbours' counts and shares take in part of that weight.", "The empty d shell of Ba is projected on for the shares, and not for the counts.", "The d shell of Ba is wide enough to take in part of the neighbours' states, so its weight at the Fermi level can be too high.", "These states are calculated without spin–orbit coupling, which would split Ba 5p and Sn 5p.", "The remaining notes are on the crystal's structure and ground state.", "r²SCAN puts grey tin, the reference for Sn, about 0.1 eV per atom too far below white tin, the metal (against the real difference in Mehl et al., arXiv:2010.07168). So a metal's formation energy can be about 0.1 eV too high for each Sn atom, as our fit to measured intermetallics also finds, with a wide scatter. That changes its energy above the hull only where elemental Sn is a competing phase."], "values": {"filled_shells": {"Ba 5p": {"electrons_per_atom": 6.0, "centre_eV": -14.08, "lower_mark_eV": -14.2, "upper_mark_eV": -13.5}, "Pd 4d": {"electrons_per_atom": 9.5, "centre_eV": -2.78, "lower_mark_eV": -3.7, "upper_mark_eV": -1.6}, "Ga 4s": {"electrons_per_atom": 1.3, "centre_eV": -6.57, "lower_mark_eV": -9.7, "upper_mark_eV": -2.1}, "Ga 4p": {"electrons_per_atom": 2.3, "centre_eV": -3.66, "lower_mark_eV": -8.8, "upper_mark_eV": -0.9}, "Sn 5s": {"electrons_per_atom": 1.4, "centre_eV": -7.41, "lower_mark_eV": -9.9, "upper_mark_eV": -2.4}, "Sn 5p": {"electrons_per_atom": 2.8, "centre_eV": -3.03, "lower_mark_eV": -7.5, "upper_mark_eV": -0.6}}, "states_at_the_fermi_level_per_eV_per_atom": 0.4, "mean_states_per_eV_per_atom_in_ranges_from_the_fermi_level": {"−1.5 to 0 eV": 0.4, "−0.3 to 0 eV": 0.41, "0 to 0.3 eV": 0.37, "0 to 1.5 eV": 0.41}, "shares_at_the_fermi_level_percent": {"Sn 5p": 39, "Ba 5d": 17, "Ga 4p": 17, "Ga 4s": 7, "Sn 5s": 7, "Pd 4d": 6, "the rest": 7}, "states_at_the_fermi_level_per_eV_per_atom_of_its_element": {"Ba 5d": 0.34, "Pd 4d": 0.25, "Ga 4s": 0.092, "Ga 4p": 0.23, "Sn 5s": 0.068, "Sn 5p": 0.39}}, "structure": {"cell": {"a": 4.911, "c": 10.944}, "sites": [["Ba", "2g", 0, 0.5, 0.2393], ["Pd", "1a", 0, 0, 0], ["Ga", "1b", 0.5, 0.5, 0], ["Ga", "2g", 0, 0.5, 0.6307], ["Sn", "1c", 0.5, 0.5, 0.5], ["Sn", "1d", 0, 0, 0.5], ["Sn", "2g", 0, 0.5, 0.8807]], "relaxed_in": "r²SCAN", "starting_structure": "a calculated one from the Alexandria database"}, "ground_state": {"method": "r²SCAN", "program": "our DFT code", "energy_above_hull_meV_per_atom": 84, "magnetic_order": "none"}, "notes_on_the_results": {"notes": ["Within 1.5 eV of the Fermi level the density of states, per eV and atom and averaged over about 0.1 eV, is highest (0.57) at +0.75 eV. Within 1.5 eV of the Fermi level it is lowest (0.29) at +0.50 eV."]}, "run_times": {"this_property": ["Our DFT code, r²SCAN single point with density of states, 2 runs (10 atoms, 196 k-points, 1,176-point k-mesh for the density of states): 27 to 46 s each on 16 vCPUs (AMD EPYC).", "Of these, the runs added for the analysis of the shells (methods run: r²SCAN) used 7.2 vCPU-minutes.", "Of these, the runs added for the analysis of the Fermi level (methods run: r²SCAN) used 12 vCPU-minutes.", "A calculation may also rest on runs that weren't added for it."]}}